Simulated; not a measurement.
{"formula": "YCu2O4", "space_group": "I4_1/a", "property": "band gap and magnetic moments under pressure", "method": {"name": "r²SCAN, from cells of slightly less and more volume with the shape and atoms relaxed, at 0 K", "program": "dft", "known_error": "In our tests of r²SCAN on nine mostly stiff crystals without moments, the gap's dE/d ln V was on average 1.0 eV from the measured one and its dE/dP 7 meV per GPa, though a soft crystal's error per GPa can be many times that, and those tests say nothing of a magnet's slopes."}, "notes": ["The remaining notes are on the crystal's structure and ground state.", "r²SCAN can choose the wrong magnetic order, or give one to a crystal that really has none."], "caution": "Some of these results are doubtful; see the notes after them.", "values": {"gap_slope_with_pressure_meV_per_GPa": -4.8, "gap_slope_with_log_volume_eV": 0.82, "least_direct_gap_slope_with_log_volume_eV": 0.69, "log_moment_slope_with_log_volume": 0.19, "hydrostatic_bulk_modulus_GPa": 171}, "structure": {"origin_choice": 2, "cell": {"a": 5.637, "c": 9.561}, "sites": [["Y", "4a", 0, 0.25, 0.125], ["Cu", "8d", 0, 0, 0.5], ["O", "16f", 0.1465, 0.0405, 0.3232]], "relaxed_in": "r²SCAN", "starting_structure": "a calculated one from the Alexandria database"}, "ground_state": {"method": "r²SCAN", "program": "dft", "energy_above_hull_meV_per_atom": 0, "band_gap_eV": 0.4, "magnetic_order": "antiferromagnetic"}, "notes_on_the_results": {"notes": ["With 2% less and more volume (steps of 0.02 in ln V), and the shape and atoms relaxed, in the same magnetic order, the pressure changes by +3.56 and −3.28 GPa, which is a bulk modulus of 171 GPa. Each 1% of volume changes a by 0.41% and c by 0.19%.", "The r²SCAN gap changes by −17 meV when squeezed and by +16 meV when stretched, so dE/d ln V is 0.82 eV and dE/dP is −4.8 meV per GPa.", "The least direct gap changes by −14 meV when squeezed and by +13 meV when stretched, so its dE/d ln V is 0.69 eV and its dE/dP is −4.0 meV per GPa.", "The integral of the spin density's size, which is 0.15 μB per atom, changes by −0.39% when squeezed and by +0.37% when stretched, so d ln m/d ln V is 0.19.", "A slope of under 1 eV in the volume is within the method's error, so even its sign is unsure.", "The remaining notes are on the crystal's structure and ground state.", "In its magnetic order, a distortion strains the crystal by up to 1.8% and shifts atoms by up to 0.05 Å, which is averaged out in the structure that is given.", "Without a U, the gap in r²SCAN of a compound with moments on an open d shell can be several times too narrow."]}, "run_times": {"this_property": ["r²SCAN relaxation in a fixed cell, 7 runs (14 atoms, 245 k-points, spin-polarised): from 23 s (1 step) to 45 s (4 steps) on 16 vCPUs (AMD EPYC), summing to 4.2 min.", "r²SCAN single point with band energies, 3 runs (14 atoms, 245 k-points, spin-polarised): from 16 s (bands at 73 k-points) to 28 s (bands at 124 k-points) on 16 vCPUs, summing to 69 s.", "Together these used 86 vCPU-minutes."]}}